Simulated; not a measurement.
{"material": "amorphous SiO₂/largely crystalline HfO₂ with an oxide layer of 75% La and 25% Sm", "family": "dipole layers between amorphous silica and largely crystalline hafnia", "design": {"dopant": "La", "codopant": "Sm", "share": 25}, "added_cations_1e14_per_cm2": {"La": 5.44, "Sm": 1.81}, "method": "Learned potentials made this structure. NEP89 quenched the two films, and PET-MAD relaxed them, and then, with every mass set to 25 u, melted the middle of the stack at 5000 K, held it at 3200 K for 4.5 ps, cooled it to 1400 K in 9 ps and then to 100 K, and relaxed it. r²SCAN in our DFT code at 500 eV (PAW, Γ point, dipole correction) then relaxed it for up to 12 steps, towards 0.12 eV/Å. Atoms tagged 0 stayed where the potentials put them, and those tagged 2 moved as one body. The undoped stacks' and crystalline oxides' values were calculated beforehand in our DFT code, with the same PAW files. A threshold shift is the vacuum step of a blank, which is the same stack with a layer of HfO₂, less this stack's. The learned potential is poor for open 4f shells, so it melted Y in place of Sm, and only the DFT relaxation tells the two apart. There Sm is trivalent, with its 4f electrons held in the core, so their levels are left out of the gap.", "check_against_measurements": "This method missed its check: for six elements, differences between mean shifts were 0.32 V off, where 0.25 was allowed and predicting no change gives 0.44. That supports a large change's direction, and not its size. The other quantities are unchecked. No measured shift was compared for Sm.", "limits": "There is no silicon channel, gate metal or fixed charge, and the layer was put at the interface by hand. The potentials have no explicit long-range electrostatics. PET-MAD's energies favour large dipoles more than r²SCAN's do, so it probably exaggerates differences between layers. The slab's free faces can set its gap. The melt's height is fixed by an assumed volume for each oxide, which the added thickness mostly repeats.", "note": "This is one small glass. Its step scatters from glass to glass by 0.6 to 1.2 V, depending on the layer, so only the mean of many is a prediction. A state's shares are as our DFT code divides it among the atoms, and another division would give other shares.", "caution": "Some of these results are doubtful; see the notes after them.", "zero_of_the_shifts": "The blank only adds HfO₂ to HfO₂, which should shift nothing, yet its vacuum step lies 0.26 ± 0.05 V from that of the stack with no layer, for an unknown cause. So the zero of these shifts is unsure by about that much, and those from the blank were mostly more negative than the measured ones.", "threshold_shift_of_all_cells_V": {"mean": -0.629, "standard_error": 0.072, "cells": 127, "mean_from_the_stack_with_no_layer": -0.373}, "r2SCAN": {"vacuum_step_hafnia_less_silica_eV": -0.16, "slab_gap_eV": 4.059, "highest_filled_state_shares": {"O": 0.95, "Si": 0.0, "Hf": 0.05, "La": 0.0, "Sm": 0.0}, "lowest_empty_state_shares": {"O": 0.57, "Si": 0.05, "Hf": 0.02, "La": 0.3, "Sm": 0.06}, "threshold_shift_V": -1.236, "largest_force_left_eV_per_angstrom": 0.04, "dopants": {"La": {"effective_coordination_number": 4.67, "oxygen_bond_angstrom": 2.365, "share_of_its_oxygens_on_Si": 0.33, "share_of_its_oxygens_on_Hf": 0.54}, "Sm": {"effective_coordination_number": 5.6, "oxygen_bond_angstrom": 2.352, "share_of_its_oxygens_on_Si": 0.1, "share_of_its_oxygens_on_Hf": 0.7}}, "Si_O_Si_bridges": 45, "oxygens_on_one_Si": 6, "O_O_bonds": 0}, "structure_from_the_learned_potentials": {"cell_angstrom": [10.5, 10.5, 30.0], "elements": "O O Si O Si O O O O O Si Si O O O O O O O Si O O Si O O O O O Si O O O O Si O Si O Si O O Si O O O Si O O O Si O Si Si Si Si Si O O O O O O O O O Si Si Si Si O Si O Si O O O Hf O O O O O O O Hf Hf O O O O O Hf Hf O O O O O O Hf Hf O O Hf O Hf O O Hf Hf O Hf Hf O O Hf O Hf O O Hf O O O O O O Hf O Hf O O Hf O O O Hf O Hf Hf O O Hf Hf O O O La La Sm Sm O O O O La La O O O La La O O O", "tags": "11101100100001111100010011001010101110101001101101000000001100000111111121221212111222211121221111211111122112211222122221212222112211121122211211111111111111111111", "positions_angstrom": [[2.0, 3.648, 12.321], [10.103, 4.397, 9.64], [2.327, 0.555, 9.74], [2.556, 7.418, 8.94], [1.606, 2.052, 12.287], [7.953, 2.1, 13.347], [2.048, 0.667, 8.113], [3.734, 3.728, 6.18], [1.768, 9.558, 10.056], [0.396, 8.59, 7.896], [4.088, 7.032, 8.59], [5.14, 9.681, 7.061], [4.251, 5.845, 7.503], [4.898, 2.653, 12.159], [5.346, 0.044, 12.323], [9.036, 4.043, 12.146], [0.213, 7.525, 10.233], [0.66, 5.912, 12.158], [7.866, 5.01, 7.791], [4.957, 4.532, 6.864], [5.914, 10.472, 8.263], [8.299, 10.436, 9.427], [1.022, 4.642, 8.754], [4.654, 8.32, 7.8], [6.456, 1.443, 10.489], [6.401, 8.926, 10.44], [7.579, 8.41, 8.092], [7.849, 2.363, 8.53], [9.177, 2.433, 12.389], [9.134, 9.117, 6.019], [2.482, 1.137, 13.259], [1.551, 3.405, 7.842], [7.406, 4.263, 10.154], [1.189, 8.236, 9.244], [8.505, 6.811, 14.395], [10.101, 7.022, 11.615], [4.669, 8.106, 12.191], [7.139, 3.821, 8.61], [3.213, 5.995, 12.057], [9.204, 5.132, 5.648], [1.954, 5.092, 11.609], [6.347, 9.361, 5.986], [3.873, 10.435, 6.388], [2.045, 4.953, 9.971], [5.98, 9.072, 11.978], [7.524, 7.031, 5.904], [5.851, 5.794, 12.292], [1.52, 1.596, 10.708], [2.306, 0.413, 6.53], [3.879, 0.798, 10.245], [7.704, 5.474, 6.242], [7.001, 9.549, 9.086], [0.225, 5.644, 6.035], [2.143, 3.384, 6.3], [7.676, 8.526, 6.466], [5.615, 3.677, 8.081], [6.231, 4.824, 5.836], [2.024, 1.841, 5.796], [4.805, 6.617, 9.97], [9.066, 1.831, 10.897], [0.423, 7.21, 5.579], [0.58, 5.734, 7.629], [1.295, 9.807, 5.864], [1.266, 4.502, 5.471], [0.193, 8.676, 6.304], [4.668, 6.542, 11.59], [8.877, 4.744, 10.672], [7.928, 1.439, 9.848], [8.751, 6.294, 11.098], [8.581, 8.27, 13.769], [7.184, 8.803, 13.002], [5.047, 1.351, 11.285], [9.177, 6.823, 22.694], [0.462, 2.946, 20.498], [7.428, 9.576, 24.468], [5.68, 8.287, 24.088], [3.921, 0.289, 20.918], [2.182, 4.303, 22.505], [0.706, 8.37, 20.215], [3.931, 1.893, 24.527], [4.994, 9.672, 15.105], [5.739, 10.442, 18.718], [8.829, 7.679, 19.833], [9.184, 3.045, 24.093], [0.429, 0.459, 22.994], [5.685, 4.295, 22.508], [0.433, 1.893, 24.522], [7.457, 10.43, 20.697], [0.412, 0.348, 20.866], [7.34, 2.721, 20.573], [9.178, 8.288, 24.087], [7.418, 6.44, 19.095], [3.925, 9.578, 24.462], [7.429, 7.136, 24.515], [9.141, 5.254, 18.742], [0.437, 1.44, 16.709], [3.668, 4.66, 16.415], [1.815, 8.508, 15.358], [7.429, 5.704, 22.988], [9.365, 9.516, 20.41], [6.038, 2.761, 18.363], [5.627, 5.27, 18.735], [5.453, 9.564, 20.423], [0.377, 5.433, 20.843], [2.194, 9.8, 20.337], [3.926, 7.138, 24.514], [3.929, 4.333, 24.46], [0.175, 6.699, 19.285], [2.181, 4.081, 20.222], [0.425, 9.579, 24.459], [3.928, 5.706, 22.988], [0.468, 1.643, 18.786], [7.413, 5.308, 20.828], [7.433, 1.891, 24.529], [3.93, 0.459, 23.0], [0.431, 4.334, 24.456], [5.513, 3.904, 16.781], [5.683, 9.546, 22.51], [2.18, 6.826, 22.69], [5.684, 3.042, 24.095], [2.182, 1.574, 22.706], [7.606, 7.153, 17.244], [5.679, 6.82, 22.698], [5.967, 7.802, 19.488], [2.177, 9.549, 22.504], [9.182, 4.298, 22.505], [2.182, 3.045, 24.09], [5.682, 1.57, 22.713], [7.414, 1.268, 18.754], [2.145, 5.929, 18.863], [9.18, 1.574, 22.709], [7.431, 0.457, 23.001], [7.084, 4.652, 15.85], [4.017, 7.454, 17.348], [0.673, 4.945, 15.842], [2.178, 8.29, 24.084], [3.95, 5.485, 20.848], [5.631, 3.828, 20.334], [0.428, 5.708, 22.983], [7.434, 4.332, 24.463], [9.173, 9.549, 22.508], [9.095, 3.845, 20.367], [4.082, 6.7, 19.204], [0.43, 7.138, 24.51], [0.154, 7.282, 17.333], [1.807, 3.141, 18.371], [5.932, 8.797, 17.021], [1.886, 3.089, 15.981], [2.137, 6.554, 16.475], [9.032, 5.758, 16.197], [0.11, 2.023, 12.975], [5.414, 2.612, 15.268], [8.821, 9.454, 14.836], [9.775, 8.228, 12.619], [10.475, 9.672, 16.538], [3.158, 9.509, 13.885], [7.43, 0.569, 16.867], [3.85, 3.014, 20.33], [9.091, 2.523, 18.756], [6.765, 0.682, 14.764], [6.386, 3.996, 13.458], [9.349, 10.453, 18.674], [3.652, 8.387, 20.167], [1.744, 0.03, 18.583]]}, "structure_after_r2SCAN": {"cell_angstrom": [10.5, 10.5, 30.0], "elements": "O O Si O Si O O O O O Si Si O O O O O O O Si O O Si O O O O O Si O O O O Si O Si O Si O O Si O O O Si O O O Si O Si Si Si Si Si O O O O O O O O O Si Si Si Si O Si O Si O O O Hf O O O O O O O Hf Hf O O O O O Hf Hf O O O O O O Hf Hf O O Hf O Hf O O Hf Hf O Hf Hf O O Hf O Hf O O Hf O O O O O O Hf O Hf O O Hf O O O Hf O Hf Hf O O Hf Hf O O O La La Sm Sm O O O O La La O O O La La O O O", "tags": "11101100100001111100010011001010101110101001101101000000001100000111111121221212111222211121221111211111122112211222122221212222112211121122211211111111111111111111", "positions_angstrom": [[1.93, 3.604, 12.307], [10.107, 4.364, 9.631], [2.288, 0.538, 9.732], [2.556, 7.418, 8.94], [1.55, 2.009, 12.295], [7.885, 2.102, 13.385], [2.048, 0.667, 8.113], [3.734, 3.728, 6.18], [1.722, 9.552, 10.068], [0.396, 8.59, 7.896], [4.088, 7.032, 8.59], [5.14, 9.681, 7.061], [4.251, 5.845, 7.503], [4.704, 2.598, 12.023], [5.276, -0.009, 12.249], [9.057, 4.029, 12.147], [0.227, 7.473, 10.202], [0.691, 5.923, 12.152], [7.866, 5.01, 7.791], [4.957, 4.532, 6.864], [5.914, 10.472, 8.263], [8.291, 10.437, 9.43], [1.022, 4.642, 8.754], [4.654, 8.32, 7.8], [6.416, 1.422, 10.467], [6.363, 8.887, 10.392], [7.579, 8.41, 8.092], [7.849, 2.363, 8.53], [9.115, 2.426, 12.428], [9.134, 9.117, 6.019], [2.385, 1.078, 13.288], [1.551, 3.405, 7.842], [7.404, 4.244, 10.153], [1.189, 8.236, 9.244], [8.4, 6.722, 14.273], [10.097, 6.987, 11.58], [4.61, 8.037, 12.113], [7.139, 3.821, 8.61], [3.249, 5.88, 12.06], [9.204, 5.132, 5.648], [1.95, 5.046, 11.599], [6.347, 9.361, 5.986], [3.873, 10.435, 6.388], [2.049, 4.943, 9.962], [5.902, 9.018, 11.918], [7.524, 7.031, 5.904], [5.879, 5.746, 12.268], [1.495, 1.571, 10.71], [2.306, 0.413, 6.53], [3.852, 0.717, 10.159], [7.704, 5.474, 6.242], [7.001, 9.549, 9.086], [0.225, 5.644, 6.035], [2.143, 3.384, 6.3], [7.676, 8.526, 6.466], [5.615, 3.677, 8.081], [6.231, 4.824, 5.836], [2.024, 1.841, 5.796], [4.805, 6.555, 9.945], [9.002, 1.814, 10.936], [0.423, 7.21, 5.579], [0.58, 5.734, 7.629], [1.295, 9.807, 5.864], [1.266, 4.502, 5.471], [0.193, 8.676, 6.304], [4.683, 6.461, 11.565], [8.88, 4.707, 10.674], [7.9, 1.436, 9.852], [8.757, 6.263, 11.057], [8.505, 8.184, 13.672], [7.118, 8.739, 12.913], [4.982, 1.286, 11.211], [8.796, 6.35, 22.578], [0.088, 2.527, 20.395], [7.046, 9.103, 24.351], [5.299, 7.814, 23.972], [3.537, -0.155, 20.81], [1.8, 3.83, 22.388], [0.346, 7.951, 20.063], [3.55, 1.42, 24.41], [4.84, 9.4, 14.928], [5.348, 10.06, 18.647], [8.488, 7.236, 19.742], [8.802, 2.572, 23.976], [0.048, -0.014, 22.877], [5.304, 3.822, 22.391], [0.052, 1.42, 24.405], [7.086, 9.996, 20.594], [0.042, -0.088, 20.754], [6.972, 2.29, 20.466], [8.797, 7.815, 23.97], [7.069, 6.044, 18.966], [3.543, 9.104, 24.346], [7.047, 6.663, 24.398], [8.793, 4.858, 18.594], [0.058, 1.071, 16.622], [3.359, 4.206, 16.239], [1.633, 8.283, 15.219], [7.048, 5.231, 22.872], [8.997, 9.073, 20.303], [5.698, 2.358, 18.242], [5.287, 4.855, 18.59], [5.073, 9.128, 20.318], [0.003, 5.006, 20.714], [1.821, 9.377, 20.224], [3.545, 6.665, 24.398], [3.548, 3.86, 24.344], [-0.162, 6.27, 19.16], [1.823, 3.662, 20.1], [0.044, 9.106, 24.342], [3.546, 5.234, 22.872], [0.084, 1.254, 18.706], [7.05, 4.876, 20.693], [7.052, 1.418, 24.413], [3.549, -0.014, 22.884], [0.05, 3.861, 24.339], [5.196, 3.534, 16.674], [5.302, 9.073, 22.393], [1.799, 6.353, 22.574], [5.302, 2.569, 23.978], [1.801, 1.101, 22.59], [7.283, 6.866, 17.17], [5.298, 6.347, 22.581], [5.612, 7.376, 19.412], [1.796, 9.076, 22.388], [8.8, 3.826, 22.388], [1.801, 2.572, 23.974], [5.301, 1.097, 22.596], [7.048, 0.844, 18.702], [1.806, 5.511, 18.737], [8.799, 1.101, 22.592], [7.05, -0.016, 22.885], [6.674, 4.455, 15.724], [3.758, 7.013, 17.223], [0.365, 4.529, 15.646], [1.797, 7.817, 23.967], [3.601, 5.047, 20.719], [5.268, 3.41, 20.206], [0.047, 5.236, 22.866], [7.053, 3.859, 24.346], [8.792, 9.076, 22.391], [8.722, 3.442, 20.246], [3.741, 6.275, 19.083], [0.048, 6.665, 24.394], [-0.135, 6.888, 17.202], [1.44, 2.731, 18.273], [5.593, 8.469, 16.921], [1.524, 2.661, 15.856], [1.874, 6.172, 16.255], [8.75, 5.441, 16.057], [0.054, 1.983, 12.989], [5.273, 2.282, 15.133], [8.739, 9.362, 14.733], [9.734, 8.201, 12.558], [10.284, 9.282, 16.528], [2.978, 9.333, 13.79], [7.053, 0.131, 16.813], [3.49, 2.591, 20.19], [8.716, 2.132, 18.64], [6.693, 0.432, 14.685], [6.141, 3.83, 13.426], [8.976, 10.059, 18.596], [3.268, 7.976, 19.988], [1.366, -0.384, 18.46]]}, "notes_on_the_results": {"known_limit": "Where our DFT code holds a lanthanide's 4f shell in the core, it uses pslibrary's PAW files with an added f projector. That projector was set by agreement with VASP, so a repeat in VASP isn't wholly independent. "}, "run_times": ["melt and quench of 2 cells with the learned potential PET-MAD, 64 runs (164 atoms): 2,258 to 6,462 s each on 4 vCPUs (AMD EPYC, Intel Xeon).", "r²SCAN relaxation in our DFT code, 128 runs (164 atoms): 135 to 974 s each on 16 vCPUs (AMD EPYC, Intel Xeon).", "HSE06 single point in our DFT code, 4 runs (164 atoms): 419 to 680 s each on 16 vCPUs (AMD EPYC, Intel Xeon)."]}